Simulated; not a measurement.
{"formula": "Ca3Ni6RuB2", "space_group": "R-3m", "property": "Mössbauer parameters", "of": {"nucleus": "99Ru"}, "method": {"name": "r²SCAN", "program": "dft", "known_error": "In our tests its isomer shifts missed 11 measured ones by 0.06 mm/s on average, of a range of 1.9."}, "notes": ["The parameters are for atoms at rest. Velocities are for the γ ray of 89.4 keV. The coupling is eQVzz, for the excited level's tabulated quadrupole moment Q of +231 mb (Stone, IAEA, INDC(NDS)-0833, 2021).", "The isomer shift is against Ru metal, from the density at the nucleus by a straight line that is fitted to the measured shifts of 11 sites. Four of those are complex ions, which we calculated in salts of our own choice. We haven't compared this nucleus's calculated couplings with measured ones."], "values": {"sites": {"Ru": {"isomer_shift_mm_per_s": -0.05, "quadrupole_coupling_mm_per_s": -1.09, "Vzz_1e21_V_per_m2": -14.1, "asymmetry": 0, "Vzz_axis": "along c"}}}, "structure": {"cell": {"a": 5.102, "c": 21.534}, "sites": [["Ca", "3a", 0, 0, 0], ["Ca", "6c", 0, 0, 0.146], ["Ni", "18h", 0.1617, 0.8383, 0.3969], ["Ru", "3b", 0, 0, 0.5], ["B", "6c", 0, 0, 0.3308]], "relaxed_in": "r²SCAN", "starting_structure": "a calculated one, made by putting other elements into a structure from the Materials Project or the Crystallography Open Database and relaxing it with the learned potential PET-OMat"}, "ground_state": {"method": "r²SCAN", "program": "dft", "energy_above_hull_meV_per_atom": 42, "magnetic_order": "none"}, "notes_on_the_results": {"notes": ["By Löwdin's projections, Ru's d orbitals hold 7.64 electrons, and dxy + dx²−y² − (dxz + dyz)/2 − dz² is +0.21, with z along the axis of Vzz. These counts move charge from anions to cations, so they compare only between sites with like neighbours, and to about 0.03 electron. A positive imbalance makes Vzz more positive, but uneven p orbitals, which aren't counted, often outweigh it."]}, "run_times": {"this_property": ["r²SCAN single point with electric field gradients (12 atoms, 1,323 k-points): 16 s on 16 vCPUs (Intel Xeon).", "r²SCAN single point with electric field gradients (12 atoms, 675 k-points): 16 s on 4 vCPUs (AMD EPYC).", "r²SCAN single point (12 atoms, 675 k-points): 43 s on 4 vCPUs (Intel Xeon).", "Together these used 8.2 vCPU-minutes."]}}